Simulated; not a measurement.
{"formula": "Pt5AuSi", "space_group": "P4/mmm", "property": "orbital make-up of the electronic states", "method": {"name": "r²SCAN, with Löwdin's projections of the states", "program": "our DFT code", "known_error": "In our tests on 61 crystals, our DFT code and VASP agreed within 0.05 eV on a centre and 1 point on a share nine times in ten, but another choice of orbitals often changes a share by 10 to 60% of itself, and typically moves a centre by 0.1 eV, or by 0.3 for an early metal's d and 0.7 for a metal's p."}, "notes": ["Our DFT code projects the states on free atoms' orbitals, made orthogonal by Löwdin's method, and our own script averages over energy, so counts and shares are approximate.", "A shell's centre is the mean energy of the middle 80% of its filled states, over all its element's atoms, and its marks are the means around their 10% and 90% points. Its count includes its share of the bonds, so a formally empty shell has one too.", "Energies are from the Fermi level, and states are counted down to −12 eV, or −17 for Si 3p. A shell may have gaps between its marks, so its centre is a mean and needn't be a level. Weight in a distant band can pull a mark far out, and the centre too.", "Densities of states are of both spins, and are converged to about 5%, except beside narrow peaks and in dips. Those at the Fermi level are averaged over about 0.1 eV, so beside a steep edge they take in its tail.", "The rest of the states lies in shells that aren't named, such as most elements' outer s, or in no orbital, as between the atoms. Most metals' empty p shells aren't projected on, so their neighbours' counts and shares take in part of that weight.", "These states are calculated without spin–orbit coupling, which would split Au 5d and Pt 5d."], "structure": {"cell": {"a": 3.921, "c": 7.146}, "sites": [["Pt", "1a", 0, 0, 0], ["Pt", "4i", 0, 0.5, 0.2976], ["Au", "1c", 0.5, 0.5, 0], ["Si", "1b", 0, 0, 0.5]], "relaxed_in": "r²SCAN", "starting_structure": "a calculated one from the Alexandria database"}, "values": {"filled_shells": {"Pt 5d": {"electrons_per_atom": 9.0, "centre_eV": -3.19, "lower_mark_eV": -6.0, "upper_mark_eV": -0.9}, "Au 5d": {"electrons_per_atom": 9.6, "centre_eV": -4.4, "lower_mark_eV": -6.1, "upper_mark_eV": -1.4}, "Si 3p": {"electrons_per_atom": 2.7, "centre_eV": -5.44, "lower_mark_eV": -7.5, "upper_mark_eV": -1.8}}, "states_at_the_fermi_level_per_eV_per_atom": 0.66, "mean_states_per_eV_per_atom_in_ranges_from_the_fermi_level": {"−1.5 to 0 eV": 1.15, "−0.3 to 0 eV": 0.73, "0 to 0.3 eV": 0.53, "0 to 1.5 eV": 0.32}, "shares_at_the_fermi_level_percent": {"Pt 5d": 72, "Au 5d": 7, "Si 3p": 6, "the rest": 15}, "states_at_the_fermi_level_per_eV_per_atom_of_its_element": {"Pt 5d": 0.67, "Au 5d": 0.34, "Si 3p": 0.25}}, "ground_state": {"method": "r²SCAN", "program": "our DFT code", "energy_above_hull_meV_per_atom": 41, "magnetic_order": "none"}, "notes_on_the_results": {"notes": ["Within 1.5 eV of the Fermi level the density of states, per eV and atom and averaged over about 0.1 eV, is highest (1.74) at −1.40 eV. Within 1.5 eV of the Fermi level it is lowest (0.20) at +1.20 eV."]}, "run_times": {"this_property": ["Our DFT code, r²SCAN single point with density of states (7 atoms, 405 k-points, 2,601-point k-mesh for the density of states): 33 s on 4 vCPUs (AMD EPYC)."]}}